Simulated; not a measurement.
{"formula": "KSbBr2F4", "space_group": "P4_2/m", "property": "Mössbauer parameters", "of": {"nucleus": "121Sb"}, "method": {"name": "r²SCAN", "program": "dft", "known_error": "In our tests its isomer shifts missed 16 measured ones by 0.5 mm/s on average, and its quadrupole couplings missed 83 measured ones of various elements, three of them Sb's, by 10% in the median."}, "notes": ["The parameters are for atoms at rest. Velocities are for the γ ray of 37.13 keV. The coupling is eQVzz, for the ground level's tabulated quadrupole moment Q of −543 mb (Stone, IAEA, INDC(NDS)-0833, 2021).", "The isomer shift is against InSb, from the density at the nucleus by a straight line that is fitted to the measured shifts of 16 sites. In our tests that line put InSb itself at +0.47 mm/s, and not at zero. How well it ranks similar crystals hasn't been tested.", "Spin–orbit coupling is left out, which can move the gradients at and beside Sb. In our tests it moved some heavy elements' by next to nothing, and Bi's in Bi₂Se₃ by over half.", "The remaining notes are on the crystal's structure and ground state.", "The gap of a halide in r²SCAN is typically 25 to 35% too narrow, by our tests."], "values": {"sites": {"Sb": {"isomer_shift_mm_per_s": 7.28, "quadrupole_coupling_mm_per_s": 2.64, "Vzz_1e21_V_per_m2": -6.01, "asymmetry": 0.14, "Vzz_axis": "at right angles to c"}}}, "structure": {"cell": {"a": 6.196, "c": 10.94}, "sites": [["K", "2e", 0, 0, 0.25], ["Sb", "2c", 0, 0.5, 0], ["Br", "4j", 0.2979, 0.2282, 0], ["F", "8k", 0.1441, 0.664, 0.1247]], "relaxed_in": "r²SCAN", "starting_structure": "a calculated one, made by putting other elements into a structure from the Materials Project or the Crystallography Open Database and relaxing it with the learned potential PET-OMat"}, "ground_state": {"method": "r²SCAN", "program": "dft", "energy_above_hull_meV_per_atom": 26, "magnetic_order": "none"}, "notes_on_the_results": {"notes": ["By Löwdin's projections, Sb's valence shell holds 1.06 s and 1.73 p electrons, of which the p orbital along the axis of Vzz holds 0.73 electrons, and the two across it 0.50 each on average. These counts move charge from anions to cations, so they compare only between sites with like neighbours, and to about 0.03 electron. In our tests such counts followed large changes of a gradient, but not always those of about 10%. In a few test crystals an s electron was worth about −19 mm/s of shift, and a p electron +1."]}, "run_times": {"this_property": ["r²SCAN single point with electric field gradients (16 atoms, 100 k-points): 18 s on 4 vCPUs (Intel Xeon).", "r²SCAN single point (16 atoms, 100 k-points): 28 s on 4 vCPUs (Intel Xeon).", "Together these used 3.1 vCPU-minutes."]}}